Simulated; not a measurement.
{"formula": "C13H18BrNO2", "space_group": "P2_1", "property": "electric field gradients and quadrupole couplings", "method": {"name": "r²SCAN+rVV10", "program": "dft", "known_error": "In our tests on 74 crystals, 83 quadrupole couplings of various elements lay typically 10% from the measured ones, and within 25% four times in five, though small ones can be far off."}, "notes": ["The gradients are for atoms at rest. Vzz is the tensor's principal value of largest size. A coupling is the size of eQVzz/h, for the isotope's tabulated quadrupole moment Q (Stone, IAEA, INDC(NDS)-0833, 2021). A site's number counts its element's sites in the structure's order.", "Our tests had no ²H, and no ¹⁴N in a molecule. Where water or a CH₃, NH₃ or NH₄ group turns, a measured coupling is an average, and can be far smaller.", "The remaining notes are on the crystal's structure and ground state.", "In a crystal of molecules, the gap in r²SCAN+rVV10 was typically 35 to 45% narrower than by G₀W₀ in our tests."], "caution": "Some of these results are doubtful; see the notes after them.", "structure": {"cell": {"a": 6.861, "b": 7.366, "c": 12.872, "beta": 96.62}, "sites": [["C", "2a", 0.0041, 0, 0.2443], ["C", "2a", 0.0285, 0.3214, 0.8169], ["C", "2a", 0.0976, 0.0968, 0.4338], ["C", "2a", 0.1107, 0.969, 0.3544], ["C", "2a", 0.1464, 0.12, 0.191], ["C", "2a", 0.1417, 0.3456, 0.9245], ["C", "2a", 0.1995, 0.0719, 0.5324], ["C", "2a", 0.1952, 0.5998, 0.754], ["C", "2a", 0.2311, 0.8178, 0.3764], ["C", "2a", 0.2921, 0.6256, 0.8653], ["C", "2a", 0.3207, 0.9218, 0.5531], ["C", "2a", 0.336, 0.7952, 0.4746], ["C", "2a", 0.3345, 0.5045, 0.6873], ["H", "2a", 0.0076, 0.2169, 0.4195], ["H", "2a", 0.0577, 0.4243, 0.9759], ["H", "2a", 0.112, 0.7602, 0.1713], ["H", "2a", 0.1062, 0.2254, 0.7716], ["H", "2a", 0.1667, 0.7364, 0.7232], ["H", "2a", 0.1806, 0.2153, 0.9611], ["H", "2a", 0.2473, 0.3634, 0.1931], ["H", "2a", 0.1855, 0.1719, 0.5928], ["H", "2a", 0.2008, 0.7044, 0.9131], ["H", "2a", 0.248, 0.717, 0.3168], ["H", "2a", 0.2682, 0.4891, 0.6068], ["H", "2a", 0.3792, 0.3697, 0.7164], ["H", "2a", 0.4033, 0.9061, 0.6297], ["H", "2a", 0.395, 0.4713, 0.9943], ["H", "2a", 0.4306, 0.6782, 0.489], ["H", "2a", 0.4236, 0.3681, 0.8817], ["H", "2a", 0.433, 0.6933, 0.8665], ["H", "2a", 0.468, 0.5848, 0.6862], ["O", "2a", 0.1421, 0.2923, 0.2213], ["O", "2a", 0.2553, 0.0633, 0.1302], ["N", "2a", 0.3281, 0.4472, 0.9186], ["Br", "2a", 0.4734, 0.561, 0.1571]], "relaxed_in": "r²SCAN+rVV10", "starting_structure": "a measured one from the Crystallography Open Database"}, "values": {"sites": {"C1": {"Vzz_1e21_V_per_m2": -0.7, "asymmetry": 0.94}, "C2": {"Vzz_1e21_V_per_m2": -1.13, "asymmetry": 0.87}, "C3": {"Vzz_1e21_V_per_m2": 2.91, "asymmetry": 0.11}, "C4": {"Vzz_1e21_V_per_m2": 2.27, "asymmetry": 0.85}, "C5": {"Vzz_1e21_V_per_m2": 3.87, "asymmetry": 0.89}, "C6": {"Vzz_1e21_V_per_m2": 3.76, "asymmetry": 0.2}, "C7": {"Vzz_1e21_V_per_m2": 3.03, "asymmetry": 0.13}, "C8": {"Vzz_1e21_V_per_m2": -1.12, "asymmetry": 0.52}, "C9": {"Vzz_1e21_V_per_m2": 2.96, "asymmetry": 0.11}, "C10": {"Vzz_1e21_V_per_m2": 3.89, "asymmetry": 0.28}, "C11": {"Vzz_1e21_V_per_m2": 3.04, "asymmetry": 0.13}, "C12": {"Vzz_1e21_V_per_m2": 3.13, "asymmetry": 0.05}, "C13": {"Vzz_1e21_V_per_m2": 0.81, "asymmetry": 0.33}, "H1": {"Vzz_1e21_V_per_m2": 2.87, "asymmetry": 0.07, "isotope": "2H", "quadrupole_coupling_size_MHz": 0.198, "highest_NQR_line_MHz": 0.152}, "H2": {"Vzz_1e21_V_per_m2": 2.68, "asymmetry": 0.07, "isotope": "2H", "quadrupole_coupling_size_MHz": 0.185, "highest_NQR_line_MHz": 0.142}, "H3": {"Vzz_1e21_V_per_m2": 2.66, "asymmetry": 0.06, "isotope": "2H", "quadrupole_coupling_size_MHz": 0.184, "highest_NQR_line_MHz": 0.141}, "H4": {"Vzz_1e21_V_per_m2": 2.71, "asymmetry": 0.03, "isotope": "2H", "quadrupole_coupling_size_MHz": 0.187, "highest_NQR_line_MHz": 0.142}, "H5": {"Vzz_1e21_V_per_m2": 2.68, "asymmetry": 0.01, "isotope": "2H", "quadrupole_coupling_size_MHz": 0.186, "highest_NQR_line_MHz": 0.14}, "H6": {"Vzz_1e21_V_per_m2": 2.65, "asymmetry": 0.08, "isotope": "2H", "quadrupole_coupling_size_MHz": 0.183, "highest_NQR_line_MHz": 0.141}, "H7": {"Vzz_1e21_V_per_m2": 3.09, "asymmetry": 0.1, "isotope": "2H", "quadrupole_coupling_size_MHz": 0.214, "highest_NQR_line_MHz": 0.165}, "H8": {"Vzz_1e21_V_per_m2": 2.92, "asymmetry": 0.06, "isotope": "2H", "quadrupole_coupling_size_MHz": 0.202, "highest_NQR_line_MHz": 0.154}, "H9": {"Vzz_1e21_V_per_m2": 2.68, "asymmetry": 0.06, "isotope": "2H", "quadrupole_coupling_size_MHz": 0.185, "highest_NQR_line_MHz": 0.142}, "H10": {"Vzz_1e21_V_per_m2": 2.85, "asymmetry": 0.08, "isotope": "2H", "quadrupole_coupling_size_MHz": 0.197, "highest_NQR_line_MHz": 0.151}, "H11": {"Vzz_1e21_V_per_m2": 2.81, "asymmetry": 0.02, "isotope": "2H", "quadrupole_coupling_size_MHz": 0.194, "highest_NQR_line_MHz": 0.147}, "H12": {"Vzz_1e21_V_per_m2": 2.72, "asymmetry": 0.04, "isotope": "2H", "quadrupole_coupling_size_MHz": 0.188, "highest_NQR_line_MHz": 0.143}, "H13": {"Vzz_1e21_V_per_m2": 2.84, "asymmetry": 0.05, "isotope": "2H", "quadrupole_coupling_size_MHz": 0.196, "highest_NQR_line_MHz": 0.149}, "H14": {"Vzz_1e21_V_per_m2": 2.44, "asymmetry": 0.02, "isotope": "2H", "quadrupole_coupling_size_MHz": 0.169, "highest_NQR_line_MHz": 0.127}, "H15": {"Vzz_1e21_V_per_m2": 2.86, "asymmetry": 0.06, "isotope": "2H", "quadrupole_coupling_size_MHz": 0.198, "highest_NQR_line_MHz": 0.151}, "H16": {"Vzz_1e21_V_per_m2": 2.85, "asymmetry": 0.01, "isotope": "2H", "quadrupole_coupling_size_MHz": 0.197, "highest_NQR_line_MHz": 0.148}, "H17": {"Vzz_1e21_V_per_m2": 2.67, "asymmetry": 0.05, "isotope": "2H", "quadrupole_coupling_size_MHz": 0.184, "highest_NQR_line_MHz": 0.141}, "H18": {"Vzz_1e21_V_per_m2": 2.81, "asymmetry": 0.03, "isotope": "2H", "quadrupole_coupling_size_MHz": 0.194, "highest_NQR_line_MHz": 0.147}, "O1": {"Vzz_1e21_V_per_m2": 13.4, "asymmetry": 0.3, "isotope": "17O", "quadrupole_coupling_size_MHz": 8.26, "highest_NQR_line_MHz": 2.44}, "O2": {"Vzz_1e21_V_per_m2": -14.7, "asymmetry": 0.06, "isotope": "17O", "quadrupole_coupling_size_MHz": 9.11, "highest_NQR_line_MHz": 2.73}, "N": {"Vzz_1e21_V_per_m2": -1.93, "asymmetry": 0.69, "isotope": "14N", "quadrupole_coupling_size_MHz": 0.956, "highest_NQR_line_MHz": 0.882}, "Br": {"Vzz_1e21_V_per_m2": -6.72, "asymmetry": 0.76, "Vzz_axis": "at 84° to the line to its nearest atom, an H", "isotope": "79Br", "quadrupole_coupling_size_MHz": 50.2, "highest_NQR_line_MHz": 27.4}}}, "ground_state": {"method": "r²SCAN+rVV10", "program": "dft", "energy_above_hull_meV_per_atom": 127, "magnetic_order": "none"}, "notes_on_the_results": {"notes": ["By Löwdin's projections, Br's p orbital along the axis of Vzz holds 1.94 electrons, and the two across it 1.86 each on average. These counts move charge from anions to cations, so they compare only between sites with like neighbours, and to about 0.03 electron. In our tests an imbalance of under 0.2 electron followed the gradient poorly.", "Where the asymmetry is near 1, Vzz's sign and axis say little.", "The remaining notes are on the crystal's structure and ground state.", "Its volume ends 6% smaller than in the measured structure from which it began. The calculation leaves out thermal and zero-point expansion."]}, "run_times": {"this_property": ["r²SCAN+rVV10 single point with electric field gradients (70 atoms, 75 k-points): 42 s on 16 vCPUs (Intel Xeon).", "r²SCAN+rVV10 single point (70 atoms, 75 k-points): 58 s on 16 vCPUs (Intel Xeon).", "Together these used 27 vCPU-minutes."]}}